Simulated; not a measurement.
{"material": "amorphous SiO₂/largely crystalline HfO₂ with an oxide layer of 75% Ta and 25% Pr", "family": "dipole layers between amorphous silica and largely crystalline hafnia", "design": {"dopant": "Pr", "codopant": "Ta", "share": 75}, "added_cations_1e14_per_cm2": {"Pr": 1.81, "Ta": 5.44}, "method": "Learned potentials made this structure. NEP89 quenched the two films, and PET-MAD relaxed them, and then, with every mass set to 25 u, melted the middle of the stack at 5000 K, held it at 3200 K for 4.5 ps, cooled it to 1400 K in 9 ps and then to 100 K, and relaxed it. r²SCAN in our DFT code at 500 eV (PAW, Γ point, dipole correction) then relaxed it for up to 12 steps, towards 0.12 eV/Å. Atoms tagged 0 stayed where the potentials put them, and those tagged 2 moved as one body. The undoped stacks' and crystalline oxides' values were calculated beforehand in our DFT code, with the same PAW files. A threshold shift is the vacuum step of a blank, which is the same stack with a layer of HfO₂, less this stack's. The learned potential is poor for open 4f shells, so it melted La in place of Pr, and only the DFT relaxation tells the two apart. There Pr is trivalent, with its 4f electrons held in the core, so their levels are left out of the gap.", "check_against_measurements": "This method missed its check: for six elements, differences between mean shifts were 0.32 V off, where 0.25 was allowed and predicting no change gives 0.44. That supports a large change's direction, and not its size. The other quantities are unchecked. No measured shift was compared for Pr.", "limits": "There is no silicon channel, gate metal or fixed charge, and the layer was put at the interface by hand. The potentials have no explicit long-range electrostatics. PET-MAD's energies favour large dipoles more than r²SCAN's do, so it probably exaggerates differences between layers. The slab's free faces can set its gap. The melt's height is fixed by an assumed volume for each oxide, which the added thickness mostly repeats.", "note": "This is one small glass. Its step scatters from glass to glass by 0.6 to 1.2 V, depending on the layer, so only the mean of many is a prediction. A state's shares are as our DFT code divides it among the atoms, and another division would give other shares.", "caution": "Some of these results are doubtful; see the notes after them.", "zero_of_the_shifts": "The blank only adds HfO₂ to HfO₂, which should shift nothing, yet its vacuum step lies 0.26 ± 0.05 V from that of the stack with no layer, for an unknown cause. So the zero of these shifts is unsure by about that much, and those from the blank were mostly more negative than the measured ones. This layer's mean shift is negative from the blank and positive from the stack with no layer, so the calculation doesn't show which way it moves a threshold.", "threshold_shift_of_all_cells_V": {"mean": -0.26, "standard_error": 0.074, "cells": 127, "mean_from_the_stack_with_no_layer": 0.009}, "r2SCAN": {"vacuum_step_hafnia_less_silica_eV": -0.304, "slab_gap_eV": 3.339, "highest_filled_state_shares": {"O": 0.95, "Si": 0.0, "Hf": 0.05, "Pr": 0.0, "Ta": 0.0}, "lowest_empty_state_shares": {"O": 0.35, "Si": 0.03, "Hf": 0.01, "Pr": 0.0, "Ta": 0.6}, "threshold_shift_V": -0.986, "largest_force_left_eV_per_angstrom": 0.465, "dopants": {"Pr": {"effective_coordination_number": 6.14, "oxygen_bond_angstrom": 2.467, "share_of_its_oxygens_on_Si": 0.42, "share_of_its_oxygens_on_Hf": 0.5}, "Ta": {"effective_coordination_number": 4.62, "oxygen_bond_angstrom": 1.92, "share_of_its_oxygens_on_Si": 0.44, "share_of_its_oxygens_on_Hf": 0.4}}, "Si_O_Si_bridges": 41, "oxygens_on_one_Si": 15, "O_O_bonds": 0}, "structure_from_the_learned_potentials": {"cell_angstrom": [10.5, 10.5, 30.0], "elements": "O O O Si O Si Si Si Si O O O Si O O Si O O Si O Si O O Si O Si O Si O Si O O O O O Si O O Si O Si O O O O O O Si O O O O O O O Si O Si Si Si Si O Si O O O O O Si O O O O Hf O Hf Hf O O O O O O O O O Hf Hf O O O Hf O Hf O O O O Hf O Hf O O O Hf O Hf Hf O O O O Hf Hf Hf O Hf Hf O Hf O O O Hf Hf Hf O O O Hf O Hf O O O O O O O O Hf O O O O Pr O O O Ta O O Ta O Ta O O Ta O O Ta Pr Ta O O O O O O O", "tags": "10100111100101111100001100001000111111010101001000010001111010110101010022122122122221112121112222212211211121221221111211112212122111212111122211111111111111111111111111", "positions_angstrom": [[2.771, 5.543, 10.419], [8.64, 5.703, 7.748], [2.055, 9.743, 9.341], [5.654, 4.928, 6.938], [6.681, 10.021, 9.047], [5.346, 0.322, 8.812], [8.174, 1.147, 19.575], [3.276, 6.837, 11.245], [1.614, 4.849, 9.481], [6.353, 4.644, 8.384], [8.553, 8.902, 7.629], [9.17, 4.475, 12.44], [1.719, 0.686, 8.729], [9.45, 2.189, 11.057], [10.15, 7.403, 12.388], [8.969, 0.67, 11.092], [4.388, 9.657, 8.177], [0.588, 5.619, 13.858], [2.967, 1.622, 6.16], [2.766, 3.223, 5.848], [8.082, 9.222, 9.127], [2.188, 3.916, 8.217], [8.435, 8.177, 10.355], [2.178, 1.758, 11.609], [8.873, 7.211, 5.6], [7.969, 4.474, 8.594], [9.904, 9.843, 5.588], [2.728, 4.519, 6.802], [3.521, 2.733, 11.686], [0.227, 0.651, 6.13], [0.451, 7.987, 6.97], [4.494, 1.259, 5.666], [5.9, 4.127, 12.91], [8.937, 0.072, 9.602], [8.395, 4.447, 10.126], [3.294, 8.792, 8.987], [1.594, 1.622, 10.069], [9.827, 10.007, 11.878], [8.563, 2.838, 6.207], [8.481, 5.6, 14.652], [8.208, 5.837, 6.177], [4.779, 0.646, 10.293], [2.876, 1.287, 7.754], [10.053, 3.427, 14.731], [8.455, 3.114, 7.82], [5.592, 3.574, 6.072], [2.18, 7.489, 12.308], [9.53, 8.482, 6.416], [0.432, 0.506, 7.745], [6.58, 5.996, 6.13], [1.726, 0.815, 5.467], [3.827, 8.06, 10.33], [4.114, 5.325, 7.064], [0.811, 6.047, 8.756], [7.326, 1.817, 5.791], [0.997, 7.182, 13.513], [2.862, 0.283, 11.981], [9.684, 4.804, 13.97], [9.14, 8.529, 11.867], [1.43, 6.865, 7.504], [4.467, 0.146, 11.814], [1.761, 5.754, 6.353], [9.582, 3.777, 11.035], [0.542, 4.15, 10.459], [8.563, 4.352, 5.521], [4.494, 6.567, 12.297], [5.712, 1.647, 7.905], [7.767, 8.533, 12.817], [5.797, 2.002, 6.334], [5.212, 1.152, 12.926], [2.737, 7.598, 8.134], [9.898, 2.016, 5.826], [8.178, 3.029, 22.719], [9.652, 10.028, 24.104], [9.585, 7.692, 20.056], [9.653, 3.028, 24.104], [1.814, 8.278, 23.001], [6.911, 8.309, 20.832], [0.448, 4.776, 24.471], [2.927, 6.528, 22.716], [1.465, 2.711, 18.926], [5.648, 6.53, 22.522], [8.506, 1.28, 24.532], [3.255, 4.778, 24.53], [8.176, 6.532, 22.72], [8.34, 10.446, 14.524], [3.956, 0.504, 15.661], [2.264, 4.514, 18.228], [0.447, 8.279, 24.474], [5.983, 10.447, 15.21], [5.647, 10.029, 22.523], [5.838, 10.001, 20.332], [4.593, 1.25, 20.43], [2.962, 8.279, 18.387], [0.401, 3.028, 22.516], [5.696, 1.278, 24.479], [2.93, 3.029, 22.716], [8.507, 8.281, 24.533], [4.401, 3.027, 24.106], [7.197, 0.19, 18.63], [7.065, 1.28, 23.008], [3.254, 1.279, 24.529], [1.814, 10.128, 18.873], [7.281, 8.603, 16.676], [7.066, 4.779, 23.006], [7.425, 6.266, 18.386], [6.235, 6.89, 16.834], [0.551, 9.894, 20.431], [0.398, 10.027, 22.517], [6.732, 4.793, 20.875], [0.399, 6.529, 22.517], [8.508, 4.781, 24.531], [7.92, 6.521, 20.277], [7.063, 8.28, 23.009], [1.817, 4.777, 23.001], [1.617, 8.213, 20.847], [5.6, 3.159, 20.338], [2.931, 1.365, 19.284], [2.383, 6.45, 19.008], [4.398, 10.028, 24.107], [3.902, 3.466, 19.243], [1.604, 4.681, 20.905], [0.23, 4.921, 18.685], [0.622, 6.432, 20.279], [1.815, 1.279, 23.0], [9.652, 6.529, 24.104], [2.618, 9.595, 16.586], [5.696, 4.778, 24.476], [4.538, 7.608, 17.404], [4.399, 6.527, 24.106], [5.651, 3.028, 22.522], [5.096, 3.4, 17.053], [0.864, 7.867, 17.443], [4.278, 9.218, 19.563], [3.254, 8.278, 24.528], [3.847, 4.836, 17.032], [0.447, 1.279, 24.472], [7.068, 1.414, 20.802], [8.976, 2.525, 19.223], [1.555, 1.145, 20.912], [0.074, 3.448, 20.312], [2.926, 10.029, 22.716], [8.176, 10.03, 22.72], [5.695, 8.278, 24.481], [0.524, 8.422, 14.534], [6.964, 6.121, 13.002], [1.191, 2.324, 12.738], [2.209, 1.371, 15.081], [9.762, 10.193, 16.744], [7.836, 10.454, 16.419], [3.021, 3.995, 13.99], [5.585, 7.166, 14.725], [6.839, 10.229, 13.416], [3.662, 9.467, 14.31], [0.792, 9.173, 16.252], [6.464, 3.178, 18.555], [9.314, 0.171, 20.108], [1.511, 3.054, 14.702], [5.279, 9.31, 12.338], [1.58, 3.777, 16.401], [4.524, 3.048, 13.312], [8.464, 3.967, 17.289], [3.968, 7.717, 13.904], [2.492, 6.956, 14.636], [7.734, 1.811, 16.565], [7.552, 0.688, 11.932], [6.445, 4.795, 16.372], [4.039, 1.376, 17.482], [4.804, 2.429, 15.174], [9.411, 5.092, 20.73]]}, "structure_after_r2SCAN": {"cell_angstrom": [10.5, 10.5, 30.0], "elements": "O O O Si O Si Si Si Si O O O Si O O Si O O Si O Si O O Si O Si O Si O Si O O O O O Si O O Si O Si O O O O O O Si O O O O O O O Si O Si Si Si Si O Si O O O O O Si O O O O Hf O Hf Hf O O O O O O O O O Hf Hf O O O Hf O Hf O O O O Hf O Hf O O O Hf O Hf Hf O O O O Hf Hf Hf O Hf Hf O Hf O O O Hf Hf Hf O O O Hf O Hf O O O O O O O O Hf O O O O Pr O O O Ta O O Ta O Ta O O Ta O O Ta Pr Ta O O O O O O O", "tags": "10100111100101111100001100001000111111010101001000010001111010110101010022122122122221112121112222212211211121221221111211112212122111212111122211111111111111111111111111", "positions_angstrom": [[2.766, 5.538, 10.419], [8.64, 5.703, 7.748], [2.092, 9.752, 9.331], [5.654, 4.928, 6.938], [6.681, 10.021, 9.047], [5.344, 0.3, 8.772], [8.201, 1.332, 19.166], [3.302, 6.828, 11.227], [1.609, 4.846, 9.482], [6.353, 4.644, 8.384], [8.553, 8.902, 7.629], [9.217, 4.493, 12.448], [1.719, 0.686, 8.729], [9.43, 2.175, 11.104], [10.194, 7.442, 12.416], [8.951, 0.652, 11.064], [4.408, 9.628, 8.114], [0.737, 5.65, 13.729], [2.967, 1.622, 6.16], [2.766, 3.223, 5.848], [8.082, 9.222, 9.127], [2.188, 3.916, 8.217], [8.474, 8.159, 10.313], [2.186, 1.769, 11.498], [8.873, 7.211, 5.6], [7.969, 4.474, 8.594], [9.904, 9.843, 5.588], [2.728, 4.519, 6.802], [3.532, 2.719, 11.448], [0.227, 0.651, 6.13], [0.451, 7.987, 6.97], [4.494, 1.259, 5.666], [6.005, 4.091, 12.607], [8.955, 0.075, 9.566], [8.404, 4.421, 10.117], [3.319, 8.789, 8.964], [1.507, 1.636, 10.016], [9.759, 9.977, 11.873], [8.563, 2.838, 6.207], [8.76, 5.643, 14.735], [8.208, 5.837, 6.177], [4.716, 0.611, 10.216], [2.876, 1.287, 7.754], [10.222, 3.49, 14.706], [8.455, 3.114, 7.82], [5.592, 3.574, 6.072], [2.22, 7.545, 12.277], [9.53, 8.482, 6.416], [0.432, 0.506, 7.745], [6.58, 5.996, 6.13], [1.726, 0.815, 5.467], [3.849, 8.038, 10.29], [4.114, 5.325, 7.064], [0.811, 6.047, 8.756], [7.326, 1.817, 5.791], [1.041, 7.272, 13.53], [2.816, 0.29, 11.879], [9.854, 4.854, 13.907], [9.11, 8.476, 11.856], [1.43, 6.865, 7.504], [4.418, 0.101, 11.734], [1.761, 5.754, 6.353], [9.578, 3.764, 11.038], [0.531, 4.138, 10.442], [8.563, 4.352, 5.521], [4.507, 6.557, 12.288], [5.712, 1.647, 7.905], [7.705, 8.383, 12.757], [5.797, 2.002, 6.334], [5.174, 1.123, 12.799], [2.737, 7.598, 8.134], [9.898, 2.016, 5.826], [8.238, 3.169, 22.284], [9.712, 10.168, 23.669], [9.649, 7.938, 19.782], [9.714, 3.168, 23.669], [1.875, 8.418, 22.566], [6.891, 8.471, 20.368], [0.508, 4.916, 24.037], [2.988, 6.668, 22.281], [1.576, 2.84, 18.622], [5.709, 6.67, 22.088], [8.567, 1.419, 24.098], [3.316, 4.918, 24.096], [8.236, 6.671, 22.285], [8.354, 10.376, 14.294], [4.007, 0.554, 15.455], [2.44, 4.669, 17.969], [0.507, 8.418, 24.04], [5.993, 10.474, 15.036], [5.708, 10.168, 22.088], [5.836, 10.217, 19.956], [4.671, 1.506, 20.152], [2.977, 8.437, 18.313], [0.461, 3.167, 22.081], [5.756, 1.418, 24.044], [2.99, 3.168, 22.281], [8.567, 8.42, 24.098], [4.462, 3.167, 23.671], [7.193, 0.365, 18.258], [7.125, 1.419, 22.573], [3.314, 1.419, 24.094], [1.57, 10.325, 18.314], [7.293, 8.658, 16.493], [7.126, 4.919, 22.571], [7.592, 6.248, 18.031], [6.206, 7.017, 16.745], [0.474, 9.96, 19.985], [0.459, 10.167, 22.082], [6.821, 4.962, 20.462], [0.459, 6.668, 22.082], [8.568, 4.921, 24.097], [7.986, 6.676, 19.921], [7.123, 8.419, 22.574], [1.877, 4.916, 22.566], [1.759, 8.375, 20.315], [5.682, 3.326, 19.942], [3.015, 1.413, 18.975], [2.507, 6.536, 18.72], [4.459, 10.168, 23.672], [4.007, 3.581, 18.85], [1.66, 4.843, 20.474], [0.335, 5.031, 18.242], [0.66, 6.573, 19.789], [1.876, 1.418, 22.565], [9.712, 6.668, 23.669], [2.86, 9.479, 16.426], [5.756, 4.917, 24.042], [4.77, 7.815, 17.714], [4.459, 6.667, 23.672], [5.711, 3.167, 22.087], [5.144, 3.572, 16.703], [0.851, 7.955, 17.41], [4.04, 9.833, 19.308], [3.314, 8.418, 24.094], [4.11, 5.184, 16.848], [0.507, 1.419, 24.037], [7.107, 1.595, 20.385], [9.034, 2.684, 18.828], [1.613, 1.162, 20.499], [0.156, 3.569, 19.897], [2.987, 10.168, 22.282], [8.236, 10.169, 22.285], [5.755, 8.418, 24.047], [0.577, 8.495, 14.583], [6.911, 5.972, 13.406], [1.23, 2.371, 12.627], [2.204, 1.362, 14.967], [9.762, 10.274, 16.591], [7.886, 10.536, 16.187], [3.118, 4.033, 13.7], [5.505, 7.329, 14.742], [6.808, 10.151, 13.267], [3.6, 9.565, 14.066], [0.908, 9.335, 16.283], [6.536, 3.355, 18.126], [9.288, 0.346, 19.756], [1.652, 3.083, 14.523], [5.249, 9.268, 12.201], [1.968, 3.865, 16.157], [4.596, 3.059, 13.028], [8.558, 4.131, 16.921], [3.936, 7.795, 13.808], [2.513, 7.019, 14.611], [7.864, 1.892, 16.205], [7.478, 0.636, 11.789], [6.501, 4.941, 15.827], [4.122, 1.491, 17.2], [4.848, 2.503, 14.905], [9.493, 5.277, 20.255]]}, "notes_on_the_results": {"known_limit": "Where our DFT code holds a lanthanide's 4f shell in the core, it uses pslibrary's PAW files with an added f projector. That projector was set by agreement with VASP, so a repeat in VASP isn't wholly independent. "}, "run_times": ["melt and quench of 2 cells with the learned potential PET-MAD, 64 runs (170 atoms): 3,091 to 5,997 s each on 4 vCPUs (AMD EPYC, Intel Xeon).", "r²SCAN relaxation in our DFT code, 128 runs (170 atoms): 136 to 836 s each on 16 vCPUs (AMD EPYC, Intel Xeon).", "HSE06 single point in our DFT code, 4 runs (170 atoms): 491 to 578 s each on 16 vCPUs (AMD EPYC)."]}